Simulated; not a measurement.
{"formula": "LaNiPdSi2", "space_group": "I-4m2", "property": "Bader charges", "method": {"name": "r²SCAN, with Bader's analysis of the density", "program": "our DFT code", "known_error": "In our tests on over 100 crystals, our DFT code's and VASP's mean charges of an element differed by 0.01 e in the median, and by about 0.3 e at most, in perchlorates, where our DFT code's match a calculation with all the electrons."}, "notes": ["A Bader charge is not an oxidation state: in a salt it's usually smaller, and in an alloy it also counts how the atoms share the space.", "Our own script averages the atoms' charges, and gives any maximum of the density on a bond between two like atoms of a non-metal or metalloid to those atoms.", "Electrons between the atoms, as in an electride, count as an atom's unless the density has a maximum there."], "structure": {"cell": {"a": 4.206, "c": 9.8}, "sites": [["La", "2a", 0, 0, 0], ["Ni", "2c", 0, 0.5, 0.25], ["Pd", "2d", 0, 0.5, 0.75], ["Si", "4e", 0, 0, 0.3731]], "relaxed_in": "r²SCAN", "starting_structure": "a calculated one from the Alexandria database"}, "values": {"mean_charges_e": {"La": 1.56, "Ni": -0.35, "Pd": -0.93, "Si": -0.15}, "mean_basin_volumes_Å3": {"La": 20.2, "Ni": 14.4, "Pd": 19.1, "Si": 16.5}}, "ground_state": {"method": "r²SCAN", "program": "our DFT code", "energy_above_hull_meV_per_atom": 32, "magnetic_order": "none"}, "run_times": {"this_property": ["Our DFT code, r²SCAN single point with Bader charges (5 atoms, 1,125 k-points): 22 s on 4 vCPUs (AMD EPYC)."]}}